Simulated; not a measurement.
{"formula": "HfAl2", "space_group": "P6_3/mmc", "property": "relaxed structure and ground state", "method": {"name": "BLYP", "program": "dft", "in_general": "The crystal is relaxed with density functional theory in a plane-wave PAW code, using BLYP, a GGA functional, with spin. DFT starts from a learned potential's guess (PET-MAD or PET-OMat) where that lies near the starting structure, and from the starting structure too where the guess goes far. A few collinear magnetic orders are tried wherever a moment survives, and the relaxation keeps the starting symmetry unless such an order lowers it. All this is at 0 K, for perfectly ordered crystals, without zero-point energy, spin–orbit coupling, a Hubbard U or long-range dispersion forces."}, "structure": {"cell": {"a": 5.296, "c": 8.792}, "sites": [["Hf", "4f", "1/3", "2/3", 0.0645], ["Al", "2a", 0, 0, 0], ["Al", "6h", 0.8291, 0.6582, 0.25]], "relaxed_in": "BLYP", "starting_structure": "a calculated one from the Materials Project", "before_relaxation": {"space_group": "P6_3/mmc", "cell": {"a": 5.221, "c": 8.656}, "sites": [["Hf", "4f", "1/3", "2/3", 0.0648], ["Al", "2a", 0, 0, 0], ["Al", "6h", 0.8293, 0.6586, 0.25]]}}, "values": {"volume_Å3_per_atom": 17.79, "density_g_per_cm3": 7.23, "formation_energy_eV_per_atom": -0.404, "band_gap_eV": 0.0, "magnetic_order": "none"}, "notes_on_the_results": {"notes": ["Relaxed HfAl₂: space group P6_3/mmc, 12 atoms in the primitive cell, 17.79 Å³ per atom, 7.23 g/cm³", "Neighbours: Hf has 12 Al (9 at 3.11 and 3 at 3.14 Å) and 4 Hf at 3.26 Å. Al1 has 6 Al at 2.70 Å and 6 Hf at 3.11 Å [icosahedron]. Al2 has 6 Al (2 at 2.58, 2 at 2.70 and 2 at 2.71 Å) and 6 Hf (4 at 3.11 and 2 at 3.14 Å) [icosahedron].", "Formation energy: −0.404 eV per atom, from hcp Hf (space group P6_3/mmc) and fcc Al (space group Fm-3m).", "Magnetism: no moments. No lower state came from starting with parallel spins.", "Band gap (BLYP): none, so it is a metal. The density of states at the Fermi level, averaged over about 0.1 eV, is 0.32 per eV per atom."]}, "run_times": {"this_calculation": ["BLYP single point, 5 runs (12 atoms): from 11 s (196 k-points, light settings) to 23 s (600 k-points) on 4 vCPUs, summing to 78 s.", "BLYP relaxation (12 atoms, 245 k-points, 5 steps): 43 s on 4 vCPUs (Intel Xeon).", "BLYP single point with band energies (12 atoms, 320 k-points, bands at 112 k-points): 25 s on 4 vCPUs (AMD EPYC).", "Together these used 9.7 vCPU-minutes."]}}